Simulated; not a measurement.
{"formula": "Zn2TeSe", "space_group": "P3m1", "property": "infrared spectrum", "method": {"name": "r²SCAN+rVV10, from the harmonic vibrations at Γ and the Born charges, with the response to a field in r²SCAN", "program": "dft", "known_error": "In our tests of r²SCAN on 200 measured infrared and Raman lines of 41 crystals, half of the frequencies were within 1.6% and nine in ten within 7%, soft ones worst, but no intensity was compared with a measurement."}, "notes": ["By symmetry, the optical modes are 3A1 + 3E, seen in both Raman and infrared spectra.", "Only a few kinds of bond are examined in naming a mode's motion, so it may also stretch others.", "The lines are at their harmonic, transverse frequencies. Stability away from Γ wasn't calculated. Intensities are areas, averaged over directions and for a mole of the formula as it's written. A relative one has the largest as 100. Brackets give the direction of the field that is absorbed. Only the main shares of the kinetic energy are given.", "The values leave out spin–orbit coupling.", "The remaining notes are on the crystal's structure and ground state.", "Without spin–orbit coupling, a narrow gap in r²SCAN+rVV10 of a compound of Sb, Te, Hg or Tl can be too wide as well as too narrow.", "With spin–orbit coupling a gap in r²SCAN+rVV10 is usually too narrow, so it needn't be nearer the real one than the gap without."], "caution": "The crystal's structure or ground state is in some doubt; see the notes after the results.", "values": {"infrared_active_lines": 6, "strongest_line_cm-1": 194, "its_intensity_km_per_mol": 240, "total_intensity_km_per_mol": 608, "highest_polar_longitudinal_frequency_cm-1": 239, "lines": [{"frequency_cm-1": 46, "symmetry": "E (⊥ c)", "relative_intensity": 0, "raman_active": true, "kinetic_energy": "Zn 46%, Se 27%, Te 27%"}, {"frequency_cm-1": 157, "symmetry": "A1 (∥ c)", "relative_intensity": 0, "raman_active": true, "kinetic_energy": "Zn 42%, Se 32%, Te 27%"}, {"frequency_cm-1": 180, "symmetry": "A1 (∥ c)", "relative_intensity": 46, "raman_active": true, "kinetic_energy": "Zn 64%, Te 36%", "motion": "stretches Zn–Te"}, {"frequency_cm-1": 183, "symmetry": "E (⊥ c)", "relative_intensity": 61, "raman_active": true, "kinetic_energy": "Zn 50%, Se 47%", "motion": "stretches Zn–Se"}, {"frequency_cm-1": 194, "symmetry": "E (⊥ c)", "relative_intensity": 100, "raman_active": true, "kinetic_energy": "Zn 65%, Te 33%", "motion": "stretches Zn–Te"}, {"frequency_cm-1": 214, "symmetry": "A1 (∥ c)", "relative_intensity": 46, "raman_active": true, "kinetic_energy": "Zn 55%, Se 45%", "motion": "stretches Zn–Se"}]}, "structure": {"cell": {"a": 4.139, "c": 6.809}, "sites": [["Zn", "1a", 0, 0, 0], ["Zn", "1b", "1/3", "2/3", 0.4679], ["Te", "1a", 0, 0, 0.613], ["Se", "1b", "1/3", "2/3", 0.1092]], "relaxed_in": "r²SCAN+rVV10", "starting_structure": "a calculated one from the Alexandria database"}, "ground_state": {"method": "r²SCAN+rVV10", "program": "dft", "energy_above_hull_meV_per_atom": 36, "magnetic_order": "none"}, "notes_on_the_results": {"notes": ["The Born charges, as means over directions and each element's atoms, are 1.99 for Zn, −1.82 for Te and −2.17 for Se.", "The remaining notes are on the crystal's structure and ground state.", "Another structure of this formula, one from Alexandria in space group I-42d, lies 22 meV per atom below the crystal."]}, "run_times": {"this_property": ["r²SCAN+rVV10 finite-difference Γ-point phonons with their ground state (4 atoms, 288 k-points): 19 s on 16 vCPUs (AMD EPYC).", "r²SCAN DFPT permittivity and Born charges with their ground state (4 atoms, 288 k-points, 972-point k-mesh for the density and further k-points of its own for the field's response): 58 s on 4 vCPUs (AMD EPYC).", "Together these used 8.9 vCPU-minutes."]}}